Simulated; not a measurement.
{"formula": "Na2Co(CO3)(SO4)", "space_group": "P2_1", "property": "band gap", "method": {"name": "HSE06, without phonons or spin–orbit coupling", "program": "dft", "known_error": "In our tests on 44 magnetic insulators of 3d metals, HSE06 missed the measured gap, mostly an edge of absorption, by 0.7 eV on average, and was usually too wide."}, "notes": ["Whether the gap is direct is judged in the zone of the magnetic cell, which is twice as large as the crystal's primitive cell and folds its bands.", "Excitations within a partly filled d shell can absorb light far below this gap.", "The remaining notes are on the crystal's structure and ground state.", "r²SCAN+U can choose the wrong magnetic order, or give one to a crystal that really has none.", "With a U, an order of the d orbitals can distort a crystal far more than it really does."], "structure": {"cell": {"a": 5.179, "b": 6.661, "c": 8.915, "beta": 91.38}, "sites": [["Na", "2a", 0.2263, 0, 0.2878], ["Na", "2a", 0.2334, 0.5046, 0.2857], ["Co", "2a", 0.2237, 0.2465, 0.8566], ["C", "2a", 0.2808, 0.2522, 0.5824], ["S", "2a", 0.2795, 0.75, 0.9204], ["O", "2a", 0.0534, 0.245, 0.6402], ["O", "2a", 0.1674, 0.7512, 0.0724], ["O", "2a", 0.1934, 0.57, 0.8374], ["O", "2a", 0.1937, 0.9293, 0.8357], ["O", "2a", 0.3185, 0.2535, 0.4442], ["O", "2a", 0.4321, 0.2498, 0.0632], ["O", "2a", 0.4702, 0.2579, 0.6822]], "relaxed_in": "r²SCAN+U (U = 2.3 eV on Co)", "starting_structure": "a calculated one from the Materials Project"}, "values": {"band_gap_eV": 4.55, "gap_type": "indirect", "least_direct_gap_eV": 4.59, "sizes_of_the_largest_moments_within_atomic_spheres_μB": {"Co": 2.6}}, "ground_state": {"method": "r²SCAN+U", "program": "dft", "energy_above_hull_meV_per_atom": 57, "band_gap_eV": 3.14, "magnetic_order": "antiferromagnetic"}, "notes_on_the_results": {"notes": ["The remaining notes are on the crystal's structure and ground state.", "The crystal's relaxation began in space group P2_1/m with 24 atoms in the primitive cell, and didn't keep that symmetry."]}, "run_times": {"this_property": ["HSE06 single point with band energies (48 atoms, 12 k-points, bands at 6 k-points, spin-polarised): 3.1 min on 32 vCPUs (Intel Xeon)."]}}